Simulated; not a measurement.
{"material": "amorphous Ga₀.₅Ge₀.₅O₁.₅N₀.₁₇ on 4H-SiC", "family": "amorphous insulators on GaN and silicon carbide", "design": {"channel": "4H-SiC", "host": "Ge", "guest": "Ga", "share": 0.5, "nitrogen": 0.1}, "what": "one periodic stack of amorphous Ga₀.₅Ge₀.₅O₁.₅N₀.₁₇ and 4H-SiC(0001), with two interfaces", "formula": "Ga21C120Ge21H24N9O72Si120", "method": "Quenched from the melt with the learned potential PET-MAD, and partly relaxed in r²SCAN with the channel's inner planes held. The barriers use this stack's line-up, HSE06 edges for the channel, and dielectric-dependent PBE0 edges for the vibrating glass. The channel is two mirrored halves, whose backs are capped with hydrogen and face each other across a gap.", "check_against_measurements": {"summary": "Barriers for holes were compared with 18 photoemission values from three groups, mostly of simple oxides on GaN. A change of insulator within one group's values was 0.63 eV off, against 1.03 eV for predicting no change, but among the metal oxides alone it was hardly better than predicting no change. Barriers for electrons failed the same check (1.6 eV off, no better than no change), and oxynitrides, the interface's own dipole and the other properties are unchecked.", "properties": {"barrier for holes": {"bar": "missed, with an error in a change of 0.63 eV, where 0.5 was allowed and predicting no change gives 1.03", "least_change_taken_as_resolved": "0.65 eV"}}, "failed": {"barrier for electrons": "an error in a change of 1.63 eV, against a bar of 0.50 and 1.60 for predicting no change"}}, "caveats": ["By our own rule, a cell is partly crystallised if its cations' strongest Bragg peak is over half a perfect crystal's. Glassy ones have 0.15 to 0.4 of it, and some lie between.", "The hybrid's gaps of these glasses can miss those of real films by about 2 eV either way. Silica's is 9.9 eV against a measured 8.9 (Afanas'ev and Stesmans, 2000), and MgO's barriers on GaN are 2.3 eV for holes and 0.1 for electrons, against a measured 1.2 and 2.8 (Supardan and colleagues, 2019)."], "caution": "Some of these results are doubtful; see the notes after them.", "quench_ps": 14.7, "partly_crystallised": false, "strongest_bragg_peak_of_the_cations": 0.17, "barriers_ev": {"electrons": -0.682, "holes": 2.479}, "r2scan_gap_at_one_k_point_ev": 1.661, "largest_force_left_ev_angstrom": 0.048, "structure_from_learned_potential": {"lattice_angstrom": [[9.228, 5.328, 0.0], [-9.228, 5.328, 0.0], [0.0, 0.0, 46.262]], "sites_fractional": [["Si", 0.0033, 0.5026, 0.5924], ["Si", 0.1717, 0.8376, 0.5929], ["Si", 0.9986, 0.0017, 0.5953], ["Si", 0.1683, 0.3358, 0.5915], ["Si", 0.3342, 0.664, 0.5921], ["Si", 0.3423, 0.1662, 0.5949], ["Si", 0.4951, 0.4959, 0.5912], ["Si", 0.6635, 0.8271, 0.5902], ["Si", 0.5027, 0.996, 0.5924], ["Si", 0.6679, 0.3341, 0.5924], ["Si", 0.8306, 0.6624, 0.5914], ["Si", 0.8294, 0.1655, 0.5929], ["C", 0.1692, 0.6687, 0.5791], ["C", 0.3369, 0.0006, 0.5789], ["C", 0.1697, 0.166, 0.5812], ["C", 0.3315, 0.4991, 0.5775], ["C", 0.4986, 0.8291, 0.5777], ["C", 0.5008, 0.3325, 0.5787], ["C", 0.6647, 0.6614, 0.5777], ["C", 0.8321, 0.999, 0.5792], ["C", 0.6659, 0.1665, 0.5787], ["C", 0.8357, 0.4992, 0.5786], ["C", 0.0, 0.8341, 0.5804], ["C", 0.9992, 0.3325, 0.5793], ["Si", 0.1673, 0.6673, 0.5382], ["Si", 0.334, 0.0005, 0.5384], ["Si", 0.1673, 0.166, 0.5391], ["Si", 0.3329, 0.4999, 0.5374], ["Si", 0.4993, 0.8326, 0.5376], ["Si", 0.4997, 0.3326, 0.5381], ["Si", 0.6662, 0.6655, 0.5374], ["Si", 0.8335, 0.0002, 0.5383], ["Si", 0.6663, 0.1665, 0.5381], ["Si", 0.8337, 0.4997, 0.5379], ["Si", 0.0001, 0.8341, 0.5388], ["Si", 0.9995, 0.333, 0.5382], ["C", 0.1667, 0.5, 0.5245], ["C", 0.3333, 0.8333, 0.5245], ["C", 0.1667, 1.0, 0.5245], ["C", 0.3333, 0.3333, 0.5245], ["C", 0.5, 0.6667, 0.5245], ["C", 0.5, 0.1667, 0.5245], ["C", 0.6667, 0.5, 0.5245], ["C", 0.8333, 0.8333, 0.5245], ["C", 0.6667, 1.0, 0.5245], ["C", 0.8333, 0.3333, 0.5245], ["C", 0.0, 0.6667, 0.5245], ["C", 0.0, 0.1667, 0.5245], ["Si", 0.1667, 0.5, 0.4835], ["Si", 0.3333, 0.8333, 0.4835], ["Si", 0.1667, 1.0, 0.4835], ["Si", 0.3333, 0.3333, 0.4835], ["Si", 0.5, 0.6667, 0.4835], ["Si", 0.5, 0.1667, 0.4835], ["Si", 0.6667, 0.5, 0.4835], ["Si", 0.8333, 0.8333, 0.4835], ["Si", 0.6667, 1.0, 0.4835], ["Si", 0.8333, 0.3333, 0.4835], ["Si", 0.0, 0.6667, 0.4835], ["Si", 0.0, 0.1667, 0.4835], ["C", 0.1667, 0.6667, 0.4699], ["C", 0.3333, 0.0, 0.4699], ["C", 0.1667, 0.1667, 0.4699], ["C", 0.3333, 0.5, 0.4699], ["C", 0.5, 0.8333, 0.4699], ["C", 0.5, 0.3333, 0.4699], ["C", 0.6667, 0.6667, 0.4699], ["C", 0.8333, 0.0, 0.4699], ["C", 0.6667, 0.1667, 0.4699], ["C", 0.8333, 0.5, 0.4699], ["C", 0.0, 0.8333, 0.4699], ["C", 0.0, 0.3333, 0.4699], ["Si", 0.1667, 0.6667, 0.4291], ["Si", 0.3333, 0.0, 0.4291], ["Si", 0.1667, 0.1667, 0.4291], ["Si", 0.3333, 0.5, 0.4291], ["Si", 0.5, 0.8333, 0.4291], ["Si", 0.5, 0.3333, 0.4291], ["Si", 0.6667, 0.6667, 0.4291], ["Si", 0.8333, 0.0, 0.4291], ["Si", 0.6667, 0.1667, 0.4291], ["Si", 0.8333, 0.5, 0.4291], ["Si", 0.0, 0.8333, 0.4291], ["Si", 0.0, 0.3333, 0.4291], ["C", 1.0, 0.5, 0.4156], ["C", 0.1667, 0.8333, 0.4156], ["C", 0.0, 0.0, 0.4156], ["C", 0.1667, 0.3333, 0.4156], ["C", 0.3333, 0.6667, 0.4156], ["C", 0.3333, 0.1667, 0.4156], ["C", 0.5, 0.5, 0.4156], ["C", 0.6667, 0.8333, 0.4156], ["C", 0.5, 1.0, 0.4156], ["C", 0.6667, 0.3333, 0.4156], ["C", 0.8333, 0.6667, 0.4156], ["C", 0.8333, 0.1667, 0.4156], ["Si", 1.0, 0.5, 0.3747], ["Si", 0.1667, 0.8333, 0.3747], ["Si", 0.0, 0.0, 0.3747], ["Si", 0.1667, 0.3333, 0.3747], ["Si", 0.3333, 0.6667, 0.3747], ["Si", 0.3333, 0.1667, 0.3747], ["Si", 0.5, 0.5, 0.3747], ["Si", 0.6667, 0.8333, 0.3747], ["Si", 0.5, 1.0, 0.3747], ["Si", 0.6667, 0.3333, 0.3747], ["Si", 0.8333, 0.6667, 0.3747], ["Si", 0.8333, 0.1667, 0.3747], ["C", 0.1667, 0.6667, 0.361], ["C", 0.3333, 0.0, 0.361], ["C", 0.1667, 0.1667, 0.361], ["C", 0.3333, 0.5, 0.361], ["C", 0.5, 0.8333, 0.361], ["C", 0.5, 0.3333, 0.361], ["C", 0.6667, 0.6667, 0.361], ["C", 0.8333, 0.0, 0.361], ["C", 0.6667, 0.1667, 0.361], ["C", 0.8333, 0.5, 0.361], ["C", 0.0, 0.8333, 0.361], ["C", 0.0, 0.3333, 0.361], ["H", 0.1667, 0.6667, 0.3379], ["H", 0.3333, 0.0, 0.3379], ["H", 0.1667, 0.1667, 0.3379], ["H", 0.3333, 0.5, 0.3379], ["H", 0.5, 0.8333, 0.3379], ["H", 0.5, 0.3333, 0.3379], ["H", 0.6667, 0.6667, 0.3379], ["H", 0.8333, 0.0, 0.3379], ["H", 0.6667, 0.1667, 0.3379], ["H", 0.8333, 0.5, 0.3379], ["H", 0.0, 0.8333, 0.3379], ["H", 0.0, 0.3333, 0.3379], ["Si", 0.9976, 0.4992, 0.001], ["Si", 0.1683, 0.8345, 0.9996], ["Si", 0.9992, 0.0002, 0.0015], ["Si", 0.1665, 0.3352, 0.0004], ["Si", 0.3331, 0.6684, 0.0005], ["Si", 0.3285, 0.1655, 0.997], ["Si", 0.4995, 0.5046, 0.9995], ["Si", 0.6709, 0.8408, 0.9993], ["Si", 0.5006, 0.0004, 0.9992], ["Si", 0.6659, 0.335, 0.9992], ["Si", 0.8357, 0.6727, 0.0016], ["Si", 0.8323, 0.1659, 0.0015], ["C", 0.1655, 0.6666, 0.0134], ["C", 0.3345, 0.0032, 0.0126], ["C", 0.1669, 0.1685, 0.0132], ["C", 0.3328, 0.5015, 0.0141], ["C", 0.501, 0.8347, 0.0131], ["C", 0.4968, 0.3336, 0.0116], ["C", 0.6662, 0.6709, 0.0132], ["C", 0.834, 0.0017, 0.0149], ["C", 0.666, 0.1681, 0.0133], ["C", 0.8323, 0.5015, 0.0142], ["C", 0.0035, 0.8367, 0.0145], ["C", 0.9994, 0.3339, 0.014], ["Si", 0.1664, 0.6667, 0.0543], ["Si", 0.3336, 0.0012, 0.0537], ["Si", 0.1673, 0.1671, 0.0542], ["Si", 0.3334, 0.5003, 0.0545], ["Si", 0.5004, 0.8336, 0.0541], ["Si", 0.4989, 0.3329, 0.0534], ["Si", 0.6661, 0.6675, 0.0542], ["Si", 0.8332, 0.9999, 0.055], ["Si", 0.6662, 0.1669, 0.0542], ["Si", 0.833, 0.5, 0.0546], ["Si", 0.001, 0.834, 0.0547], ["Si", 0.0, 0.3334, 0.0547], ["C", 0.1667, 0.5, 0.0679], ["C", 0.3333, 0.8333, 0.0679], ["C", 0.1667, 1.0, 0.0679], ["C", 0.3333, 0.3333, 0.0679], ["C", 0.5, 0.6667, 0.0679], ["C", 0.5, 0.1667, 0.0679], ["C", 0.6667, 0.5, 0.0679], ["C", 0.8333, 0.8333, 0.0679], ["C", 0.6667, 1.0, 0.0679], ["C", 0.8333, 0.3333, 0.0679], ["C", 0.0, 0.6667, 0.0679], ["C", 0.0, 0.1667, 0.0679], ["Si", 0.1667, 0.5, 0.1089], ["Si", 0.3333, 0.8333, 0.1089], ["Si", 0.1667, 1.0, 0.1089], ["Si", 0.3333, 0.3333, 0.1089], ["Si", 0.5, 0.6667, 0.1089], ["Si", 0.5, 0.1667, 0.1089], ["Si", 0.6667, 0.5, 0.1089], ["Si", 0.8333, 0.8333, 0.1089], ["Si", 0.6667, 1.0, 0.1089], ["Si", 0.8333, 0.3333, 0.1089], ["Si", 0.0, 0.6667, 0.1089], ["Si", 0.0, 0.1667, 0.1089], ["C", 0.1667, 0.6667, 0.1225], ["C", 0.3333, 0.0, 0.1225], ["C", 0.1667, 0.1667, 0.1225], ["C", 0.3333, 0.5, 0.1225], ["C", 0.5, 0.8333, 0.1225], ["C", 0.5, 0.3333, 0.1225], ["C", 0.6667, 0.6667, 0.1225], ["C", 0.8333, 0.0, 0.1225], ["C", 0.6667, 0.1667, 0.1225], ["C", 0.8333, 0.5, 0.1225], ["C", 0.0, 0.8333, 0.1225], ["C", 0.0, 0.3333, 0.1225], ["Si", 0.1667, 0.6667, 0.1633], ["Si", 0.3333, 0.0, 0.1633], ["Si", 0.1667, 0.1667, 0.1633], ["Si", 0.3333, 0.5, 0.1633], ["Si", 0.5, 0.8333, 0.1633], ["Si", 0.5, 0.3333, 0.1633], ["Si", 0.6667, 0.6667, 0.1633], ["Si", 0.8333, 0.0, 0.1633], ["Si", 0.6667, 0.1667, 0.1633], ["Si", 0.8333, 0.5, 0.1633], ["Si", 0.0, 0.8333, 0.1633], ["Si", 0.0, 0.3333, 0.1633], ["C", 1.0, 0.5, 0.1768], ["C", 0.1667, 0.8333, 0.1768], ["C", 0.0, 0.0, 0.1768], ["C", 0.1667, 0.3333, 0.1768], ["C", 0.3333, 0.6667, 0.1768], ["C", 0.3333, 0.1667, 0.1768], ["C", 0.5, 0.5, 0.1768], ["C", 0.6667, 0.8333, 0.1768], ["C", 0.5, 1.0, 0.1768], ["C", 0.6667, 0.3333, 0.1768], ["C", 0.8333, 0.6667, 0.1768], ["C", 0.8333, 0.1667, 0.1768], ["Si", 1.0, 0.5, 0.2177], ["Si", 0.1667, 0.8333, 0.2177], ["Si", 0.0, 0.0, 0.2177], ["Si", 0.1667, 0.3333, 0.2177], ["Si", 0.3333, 0.6667, 0.2177], ["Si", 0.3333, 0.1667, 0.2177], ["Si", 0.5, 0.5, 0.2177], ["Si", 0.6667, 0.8333, 0.2177], ["Si", 0.5, 1.0, 0.2177], ["Si", 0.6667, 0.3333, 0.2177], ["Si", 0.8333, 0.6667, 0.2177], ["Si", 0.8333, 0.1667, 0.2177], ["C", 0.1667, 0.6667, 0.2313], ["C", 0.3333, 0.0, 0.2313], ["C", 0.1667, 0.1667, 0.2313], ["C", 0.3333, 0.5, 0.2313], ["C", 0.5, 0.8333, 0.2313], ["C", 0.5, 0.3333, 0.2313], ["C", 0.6667, 0.6667, 0.2313], ["C", 0.8333, 0.0, 0.2313], ["C", 0.6667, 0.1667, 0.2313], ["C", 0.8333, 0.5, 0.2313], ["C", 0.0, 0.8333, 0.2313], ["C", 0.0, 0.3333, 0.2313], ["H", 0.1667, 0.6667, 0.2545], ["H", 0.3333, 0.0, 0.2545], ["H", 0.1667, 0.1667, 0.2545], ["H", 0.3333, 0.5, 0.2545], ["H", 0.5, 0.8333, 0.2545], ["H", 0.5, 0.3333, 0.2545], ["H", 0.6667, 0.6667, 0.2545], ["H", 0.8333, 0.0, 0.2545], ["H", 0.6667, 0.1667, 0.2545], ["H", 0.8333, 0.5, 0.2545], ["H", 0.0, 0.8333, 0.2545], ["H", 0.0, 0.3333, 0.2545], ["O", 0.4026, 0.0218, 0.9139], ["O", 0.3877, 0.8725, 0.6754], ["O", 0.6649, 0.9984, 0.7918], ["Ge", 0.5564, 0.4371, 0.7399], ["Ga", 0.1881, 0.2455, 0.9271], ["Ge", 0.857, 0.9955, 0.9441], ["O", 0.4181, 0.9851, 0.7355], ["O", 0.8516, 0.4908, 0.6746], ["Ga", 0.5297, 0.2517, 0.6554], ["O", 0.0165, 0.5146, 0.6274], ["O", 0.3729, 0.3406, 0.7302], ["O", 0.0982, 0.3366, 0.7365], ["Ga", 0.8304, 0.3771, 0.743], ["Ga", 0.5141, 0.1552, 0.8308], ["N", 0.8247, 0.1857, 0.8535], ["O", 0.334, 0.6656, 0.9648], ["O", 0.5136, 0.9815, 0.6268], ["Ge", 0.8751, 0.346, 0.8332], ["O", 0.7036, 0.8685, 0.8516], ["O", 0.3049, 0.1526, 0.9609], ["O", 0.66, 0.2936, 0.8899], ["O", 0.2911, 0.2015, 0.8988], ["O", 0.4738, 0.4845, 0.6262], ["N", 0.8537, 0.5833, 0.9133], ["Ga", 0.5641, 0.1394, 0.7145], ["O", 0.1991, 0.2511, 0.792], ["O", 0.9791, 0.4816, 0.9649], ["Ga", 0.8253, 0.5171, 0.9504], ["Ga", 0.7323, 0.0102, 0.753], ["Ga", 0.8101, 0.8727, 0.6499], ["O", 0.6743, 0.3472, 0.6274], ["O", 0.9895, 0.5086, 0.7236], ["O", 0.7374, 0.1736, 0.7377], ["Ge", 0.7132, 0.4724, 0.7969], ["N", 0.1698, 0.3515, 0.9628], ["O", 0.8423, 0.1606, 0.9657], ["Ga", 0.278, 0.1773, 0.7007], ["Ge", 0.3443, 0.4839, 0.6507], ["Ga", 0.8609, 0.1686, 0.8919], ["N", 0.3793, 0.0497, 0.8019], ["O", 0.6762, 0.3472, 0.9641], ["O", 0.8184, 0.659, 0.6268], ["Ge", 0.8357, 0.4437, 0.8912], ["Ge", 0.1927, 0.9511, 0.8118], ["Ga", 0.2396, 0.9783, 0.9393], ["O", 0.5514, 0.9987, 0.8378], ["O", 0.1513, 0.0183, 0.8435], ["N", 0.3216, 0.6414, 0.7252], ["O", 0.909, 0.7717, 0.8654], ["O", 0.5773, 0.434, 0.6721], ["N", 0.7802, 0.6297, 0.8211], ["O", 0.852, 0.4824, 0.7765], ["O", 0.8158, 0.7391, 0.6764], ["Ge", 0.0278, 0.5458, 0.6641], ["Ge", 0.7305, 0.7147, 0.8498], ["O", 0.1552, 0.9789, 0.6813], ["O", 0.1254, 0.7685, 0.8249], ["Ge", 0.0148, 0.9441, 0.7521], ["O", 0.6092, 0.6429, 0.879], ["O", 0.5826, 0.8546, 0.7327], ["O", 0.1009, 0.9354, 0.9129], ["O", 0.0993, 0.7257, 0.6779], ["Ge", 0.9555, 0.6707, 0.8398], ["Ge", 0.065, 0.2286, 0.8161], ["O", 0.1764, 0.3552, 0.6276], ["Ga", 0.5097, 0.9386, 0.9288], ["Ge", 0.7774, 0.1268, 0.6645], ["Ge", 0.7445, 0.5548, 0.6587], ["Ga", 0.4978, 0.8253, 0.6502], ["O", 0.1637, 0.0968, 0.7348], ["O", 0.9702, 0.7886, 0.7331], ["O", 0.3436, 0.6535, 0.628], ["O", 0.5557, 0.4335, 0.7788], ["O", 0.686, 0.0036, 0.9063], ["O", 0.5038, 0.0005, 0.9644], ["Ge", 0.6343, 0.8067, 0.897], ["Ge", 0.7415, 0.0264, 0.8291], ["O", 0.4272, 0.1535, 0.6892], ["Ge", 0.3389, 0.5201, 0.9477], ["O", 0.6488, 0.8047, 0.6253], ["O", 0.2569, 0.3011, 0.673], ["O", 0.9143, 0.0536, 0.8158], ["O", 0.6627, 0.1847, 0.6777], ["Ga", 0.9922, 0.8017, 0.6951], ["O", 0.1758, 0.8305, 0.9648], ["O", 0.0591, 0.919, 0.7868], ["O", 0.6919, 0.8724, 0.964], ["O", 0.8961, 0.0073, 0.7527], ["O", 0.6233, 0.6111, 0.7279], ["O", 0.9931, 0.9964, 0.9661], ["O", 0.9159, 0.3515, 0.9093], ["O", 0.4876, 0.5141, 0.964], ["Ga", 0.5016, 0.6657, 0.7127], ["O", 0.1404, 0.4851, 0.6783], ["O", 0.8002, 0.8468, 0.9157], ["O", 0.842, 0.6783, 0.967], ["O", 0.164, 0.28, 0.8502], ["O", 0.436, 0.2307, 0.8563], ["O", 0.8295, 0.1755, 0.628], ["Ga", 0.4626, 0.9296, 0.8001], ["O", 0.0026, 0.3533, 0.8081], ["Ge", 0.2485, 0.1834, 0.8607], ["Ga", 0.0769, 0.1878, 0.6531], ["Ga", 0.9879, 0.324, 0.9454], ["O", 0.1825, 0.8452, 0.6279], ["O", 0.6937, 0.3161, 0.819], ["Ga", 0.2047, 0.2721, 0.7535], ["Ge", 0.1438, 0.4953, 0.7183], ["O", 0.6443, 0.3425, 0.7295], ["O", 0.6913, 0.936, 0.6704], ["O", 0.3658, 0.7707, 0.7791], ["O", 0.3652, 0.1633, 0.6299], ["O", 0.4662, 0.6388, 0.6727], ["O", 0.472, 0.7581, 0.9147], ["Ga", 0.4709, 0.2001, 0.8968], ["Ga", 0.9323, 0.7782, 0.9081], ["N", 0.9295, 0.5032, 0.856], ["Ge", 0.3987, 0.8155, 0.7423], ["Ge", 0.2505, 0.8989, 0.663], ["O", 0.9472, 0.1849, 0.6795], ["N", 0.9819, 0.1516, 0.9199], ["O", 0.2986, 0.4417, 0.914], ["N", 0.9867, 0.0107, 0.6324]]}, "structure_after_r2scan": {"lattice_angstrom": [[9.228, 5.328, 0.0], [-9.228, 5.328, 0.0], [0.0, 0.0, 46.262]], "sites_fractional": [["Si", 0.003, 0.5022, 0.5922], ["Si", 0.1714, 0.8369, 0.5927], ["Si", 0.9983, 0.0015, 0.5951], ["Si", 0.1681, 0.3357, 0.5912], ["Si", 0.334, 0.6636, 0.5918], ["Si", 0.3421, 0.1657, 0.5946], ["Si", 0.4952, 0.4957, 0.5911], ["Si", 0.6635, 0.8271, 0.5901], ["Si", 0.5026, 0.9958, 0.5922], ["Si", 0.6682, 0.3356, 0.5923], ["Si", 0.831, 0.6628, 0.5911], ["Si", 0.8293, 0.1656, 0.5925], ["C", 0.1689, 0.6683, 0.5792], ["C", 0.3365, 1.0, 0.5789], ["C", 0.1698, 0.1662, 0.5812], ["C", 0.3317, 0.4989, 0.5775], ["C", 0.4986, 0.8291, 0.5777], ["C", 0.5008, 0.3326, 0.5786], ["C", 0.6648, 0.6616, 0.5777], ["C", 0.8319, 0.9989, 0.5792], ["C", 0.6655, 0.1671, 0.5789], ["C", 0.8359, 0.4995, 0.5786], ["C", 0.0003, 0.8341, 0.5804], ["C", 0.9992, 0.3324, 0.5792], ["Si", 0.1673, 0.6673, 0.5381], ["Si", 0.3341, 0.0004, 0.5383], ["Si", 0.1673, 0.166, 0.539], ["Si", 0.333, 0.4999, 0.5373], ["Si", 0.4992, 0.8325, 0.5375], ["Si", 0.4998, 0.3326, 0.5381], ["Si", 0.6661, 0.6653, 0.5374], ["Si", 0.8333, 1.0, 0.5383], ["Si", 0.6661, 0.1667, 0.5381], ["Si", 0.8337, 0.4997, 0.5379], ["Si", 0.0002, 0.834, 0.5387], ["Si", 0.9995, 0.333, 0.5381], ["C", 0.1667, 0.5, 0.5245], ["C", 0.3333, 0.8333, 0.5245], ["C", 0.1667, 1.0, 0.5245], ["C", 0.3333, 0.3333, 0.5245], ["C", 0.5, 0.6667, 0.5245], ["C", 0.5, 0.1667, 0.5245], ["C", 0.6667, 0.5, 0.5245], ["C", 0.8333, 0.8333, 0.5245], ["C", 0.6667, 1.0, 0.5245], ["C", 0.8333, 0.3333, 0.5245], ["C", 0.0, 0.6667, 0.5245], ["C", 0.0, 0.1667, 0.5245], ["Si", 0.1667, 0.5, 0.4835], ["Si", 0.3333, 0.8333, 0.4835], ["Si", 0.1667, 1.0, 0.4835], ["Si", 0.3333, 0.3333, 0.4835], ["Si", 0.5, 0.6667, 0.4835], ["Si", 0.5, 0.1667, 0.4835], ["Si", 0.6667, 0.5, 0.4835], ["Si", 0.8333, 0.8333, 0.4835], ["Si", 0.6667, 1.0, 0.4835], ["Si", 0.8333, 0.3333, 0.4835], ["Si", 0.0, 0.6667, 0.4835], ["Si", 0.0, 0.1667, 0.4835], ["C", 0.1667, 0.6667, 0.4699], ["C", 0.3333, 0.0, 0.4699], ["C", 0.1667, 0.1667, 0.4699], ["C", 0.3333, 0.5, 0.4699], ["C", 0.5, 0.8333, 0.4699], ["C", 0.5, 0.3333, 0.4699], ["C", 0.6667, 0.6667, 0.4699], ["C", 0.8333, 0.0, 0.4699], ["C", 0.6667, 0.1667, 0.4699], ["C", 0.8333, 0.5, 0.4699], ["C", 0.0, 0.8333, 0.4699], ["C", 0.0, 0.3333, 0.4699], ["Si", 0.1667, 0.6667, 0.4291], ["Si", 0.3333, 0.0, 0.4291], ["Si", 0.1667, 0.1667, 0.4291], ["Si", 0.3333, 0.5, 0.4291], ["Si", 0.5, 0.8333, 0.4291], ["Si", 0.5, 0.3333, 0.4291], ["Si", 0.6667, 0.6667, 0.4291], ["Si", 0.8333, 0.0, 0.4291], ["Si", 0.6667, 0.1667, 0.4291], ["Si", 0.8333, 0.5, 0.4291], ["Si", 0.0, 0.8333, 0.4291], ["Si", 0.0, 0.3333, 0.4291], ["C", 1.0, 0.5, 0.4156], ["C", 0.1667, 0.8333, 0.4156], ["C", 0.0, 0.0, 0.4156], ["C", 0.1667, 0.3333, 0.4156], ["C", 0.3333, 0.6667, 0.4156], ["C", 0.3333, 0.1667, 0.4156], ["C", 0.5, 0.5, 0.4156], ["C", 0.6667, 0.8333, 0.4156], ["C", 0.5, 1.0, 0.4156], ["C", 0.6667, 0.3333, 0.4156], ["C", 0.8333, 0.6667, 0.4156], ["C", 0.8333, 0.1667, 0.4156], ["Si", 1.0, 0.5, 0.3747], ["Si", 0.1667, 0.8333, 0.3747], ["Si", 0.0, 0.0, 0.3747], ["Si", 0.1667, 0.3333, 0.3747], ["Si", 0.3333, 0.6667, 0.3747], ["Si", 0.3333, 0.1667, 0.3747], ["Si", 0.5, 0.5, 0.3747], ["Si", 0.6667, 0.8333, 0.3747], ["Si", 0.5, 1.0, 0.3747], ["Si", 0.6667, 0.3333, 0.3747], ["Si", 0.8333, 0.6667, 0.3747], ["Si", 0.8333, 0.1667, 0.3747], ["C", 0.1667, 0.6667, 0.361], ["C", 0.3333, 0.0, 0.361], ["C", 0.1667, 0.1667, 0.361], ["C", 0.3333, 0.5, 0.361], ["C", 0.5, 0.8333, 0.361], ["C", 0.5, 0.3333, 0.361], ["C", 0.6667, 0.6667, 0.361], ["C", 0.8333, 0.0, 0.361], ["C", 0.6667, 0.1667, 0.361], ["C", 0.8333, 0.5, 0.361], ["C", 0.0, 0.8333, 0.361], ["C", 0.0, 0.3333, 0.361], ["H", 0.1667, 0.6667, 0.3379], ["H", 0.3333, 0.0, 0.3379], ["H", 0.1667, 0.1667, 0.3379], ["H", 0.3333, 0.5, 0.3379], ["H", 0.5, 0.8333, 0.3379], ["H", 0.5, 0.3333, 0.3379], ["H", 0.6667, 0.6667, 0.3379], ["H", 0.8333, 0.0, 0.3379], ["H", 0.6667, 0.1667, 0.3379], ["H", 0.8333, 0.5, 0.3379], ["H", 0.0, 0.8333, 0.3379], ["H", 0.0, 0.3333, 0.3379], ["Si", 0.9967, 0.4981, 0.001], ["Si", 0.1674, 0.8326, 0.9998], ["Si", 0.9997, 0.9989, 0.002], ["Si", 0.1658, 0.3339, 0.0004], ["Si", 0.331, 0.6664, 0.0008], ["Si", 0.3281, 0.1641, 0.9971], ["Si", 0.4989, 0.5038, 0.9994], ["Si", 0.6702, 0.8395, 0.9996], ["Si", 0.5, 0.9992, 0.9993], ["Si", 0.6646, 0.3334, 0.9993], ["Si", 0.8352, 0.6717, 0.0016], ["Si", 0.8322, 0.1648, 0.0016], ["C", 0.1642, 0.6651, 0.0136], ["C", 0.334, 0.0019, 0.0126], ["C", 0.1668, 0.1676, 0.0132], ["C", 0.3322, 0.5003, 0.0141], ["C", 0.4999, 0.8332, 0.013], ["C", 0.4962, 0.3328, 0.0115], ["C", 0.6659, 0.6697, 0.0131], ["C", 0.834, 0.0008, 0.0149], ["C", 0.6657, 0.1669, 0.0131], ["C", 0.8315, 0.5004, 0.0141], ["C", 0.0028, 0.8352, 0.0146], ["C", 0.9989, 0.333, 0.0139], ["Si", 0.1659, 0.6663, 0.0545], ["Si", 0.3336, 0.0009, 0.0538], ["Si", 0.1674, 0.167, 0.0542], ["Si", 0.3332, 0.4999, 0.0546], ["Si", 0.5001, 0.8332, 0.0542], ["Si", 0.4987, 0.3327, 0.0535], ["Si", 0.666, 0.6673, 0.0542], ["Si", 0.8332, 0.9998, 0.0551], ["Si", 0.6662, 0.1667, 0.0542], ["Si", 0.8329, 0.4998, 0.0546], ["Si", 0.0009, 0.8336, 0.0548], ["Si", 0.9999, 0.3333, 0.0547], ["C", 0.1667, 0.5, 0.0679], ["C", 0.3333, 0.8333, 0.0679], ["C", 0.1667, 1.0, 0.0679], ["C", 0.3333, 0.3333, 0.0679], ["C", 0.5, 0.6667, 0.0679], ["C", 0.5, 0.1667, 0.0679], ["C", 0.6667, 0.5, 0.0679], ["C", 0.8333, 0.8333, 0.0679], ["C", 0.6667, 1.0, 0.0679], ["C", 0.8333, 0.3333, 0.0679], ["C", 0.0, 0.6667, 0.0679], ["C", 0.0, 0.1667, 0.0679], ["Si", 0.1667, 0.5, 0.1089], ["Si", 0.3333, 0.8333, 0.1089], ["Si", 0.1667, 1.0, 0.1089], ["Si", 0.3333, 0.3333, 0.1089], ["Si", 0.5, 0.6667, 0.1089], ["Si", 0.5, 0.1667, 0.1089], ["Si", 0.6667, 0.5, 0.1089], ["Si", 0.8333, 0.8333, 0.1089], ["Si", 0.6667, 1.0, 0.1089], ["Si", 0.8333, 0.3333, 0.1089], ["Si", 0.0, 0.6667, 0.1089], ["Si", 0.0, 0.1667, 0.1089], ["C", 0.1667, 0.6667, 0.1225], ["C", 0.3333, 0.0, 0.1225], ["C", 0.1667, 0.1667, 0.1225], ["C", 0.3333, 0.5, 0.1225], ["C", 0.5, 0.8333, 0.1225], ["C", 0.5, 0.3333, 0.1225], ["C", 0.6667, 0.6667, 0.1225], ["C", 0.8333, 0.0, 0.1225], ["C", 0.6667, 0.1667, 0.1225], ["C", 0.8333, 0.5, 0.1225], ["C", 0.0, 0.8333, 0.1225], ["C", 0.0, 0.3333, 0.1225], ["Si", 0.1667, 0.6667, 0.1633], ["Si", 0.3333, 0.0, 0.1633], ["Si", 0.1667, 0.1667, 0.1633], ["Si", 0.3333, 0.5, 0.1633], ["Si", 0.5, 0.8333, 0.1633], ["Si", 0.5, 0.3333, 0.1633], ["Si", 0.6667, 0.6667, 0.1633], ["Si", 0.8333, 0.0, 0.1633], ["Si", 0.6667, 0.1667, 0.1633], ["Si", 0.8333, 0.5, 0.1633], ["Si", 0.0, 0.8333, 0.1633], ["Si", 0.0, 0.3333, 0.1633], ["C", 1.0, 0.5, 0.1768], ["C", 0.1667, 0.8333, 0.1768], ["C", 0.0, 0.0, 0.1768], ["C", 0.1667, 0.3333, 0.1768], ["C", 0.3333, 0.6667, 0.1768], ["C", 0.3333, 0.1667, 0.1768], ["C", 0.5, 0.5, 0.1768], ["C", 0.6667, 0.8333, 0.1768], ["C", 0.5, 1.0, 0.1768], ["C", 0.6667, 0.3333, 0.1768], ["C", 0.8333, 0.6667, 0.1768], ["C", 0.8333, 0.1667, 0.1768], ["Si", 1.0, 0.5, 0.2177], ["Si", 0.1667, 0.8333, 0.2177], ["Si", 0.0, 0.0, 0.2177], ["Si", 0.1667, 0.3333, 0.2177], ["Si", 0.3333, 0.6667, 0.2177], ["Si", 0.3333, 0.1667, 0.2177], ["Si", 0.5, 0.5, 0.2177], ["Si", 0.6667, 0.8333, 0.2177], ["Si", 0.5, 1.0, 0.2177], ["Si", 0.6667, 0.3333, 0.2177], ["Si", 0.8333, 0.6667, 0.2177], ["Si", 0.8333, 0.1667, 0.2177], ["C", 0.1667, 0.6667, 0.2313], ["C", 0.3333, 0.0, 0.2313], ["C", 0.1667, 0.1667, 0.2313], ["C", 0.3333, 0.5, 0.2313], ["C", 0.5, 0.8333, 0.2313], ["C", 0.5, 0.3333, 0.2313], ["C", 0.6667, 0.6667, 0.2313], ["C", 0.8333, 0.0, 0.2313], ["C", 0.6667, 0.1667, 0.2313], ["C", 0.8333, 0.5, 0.2313], ["C", 0.0, 0.8333, 0.2313], ["C", 0.0, 0.3333, 0.2313], ["H", 0.1667, 0.6667, 0.2545], ["H", 0.3333, 0.0, 0.2545], ["H", 0.1667, 0.1667, 0.2545], ["H", 0.3333, 0.5, 0.2545], ["H", 0.5, 0.8333, 0.2545], ["H", 0.5, 0.3333, 0.2545], ["H", 0.6667, 0.6667, 0.2545], ["H", 0.8333, 0.0, 0.2545], ["H", 0.6667, 0.1667, 0.2545], ["H", 0.8333, 0.5, 0.2545], ["H", 0.0, 0.8333, 0.2545], ["H", 0.0, 0.3333, 0.2545], ["O", 0.3992, 0.0127, 0.9139], ["O", 0.3886, 0.8728, 0.6754], ["O", 0.6745, 0.0114, 0.7878], ["Ge", 0.563, 0.4374, 0.7389], ["Ga", 0.1876, 0.2429, 0.9274], ["Ge", 0.8604, 0.9962, 0.9455], ["O", 0.4323, 0.9876, 0.7362], ["O", 0.8538, 0.4917, 0.6747], ["Ga", 0.5276, 0.2505, 0.6549], ["O", 0.0151, 0.513, 0.6272], ["O", 0.3805, 0.3471, 0.7287], ["O", 0.1036, 0.3335, 0.7346], ["Ga", 0.8358, 0.3769, 0.7408], ["Ga", 0.5202, 0.1583, 0.83], ["N", 0.8374, 0.1839, 0.8524], ["O", 0.3246, 0.6591, 0.9651], ["O", 0.5139, 0.9817, 0.6267], ["Ge", 0.8836, 0.3495, 0.8342], ["O", 0.7123, 0.8679, 0.8401], ["O", 0.3041, 0.15, 0.9608], ["O", 0.657, 0.2822, 0.8901], ["O", 0.2894, 0.1965, 0.8985], ["O", 0.4734, 0.4832, 0.6262], ["N", 0.844, 0.5755, 0.9135], ["Ga", 0.5671, 0.1387, 0.7132], ["O", 0.2217, 0.2805, 0.7912], ["O", 0.9763, 0.4782, 0.9647], ["Ga", 0.8221, 0.5134, 0.951], ["Ga", 0.7421, 0.0134, 0.7497], ["Ga", 0.8102, 0.8702, 0.6495], ["O", 0.675, 0.3535, 0.6275], ["O", 0.9981, 0.5102, 0.7227], ["O", 0.7476, 0.1758, 0.7343], ["Ge", 0.721, 0.4728, 0.7957], ["N", 0.1688, 0.3494, 0.9624], ["O", 0.8447, 0.1582, 0.9656], ["Ga", 0.279, 0.1782, 0.6996], ["Ge", 0.343, 0.4872, 0.6497], ["Ga", 0.8575, 0.1595, 0.8914], ["N", 0.3802, 0.0499, 0.8021], ["O", 0.6732, 0.3437, 0.9641], ["O", 0.8194, 0.6605, 0.6266], ["Ge", 0.8306, 0.4368, 0.8918], ["Ge", 0.1937, 0.9509, 0.8116], ["Ga", 0.2379, 0.9744, 0.9399], ["O", 0.5667, 0.0094, 0.8346], ["O", 0.1497, 0.021, 0.8427], ["N", 0.3296, 0.6377, 0.7253], ["O", 0.9074, 0.77, 0.8657], ["O", 0.5786, 0.4317, 0.6726], ["N", 0.7842, 0.6245, 0.8211], ["O", 0.8567, 0.4806, 0.7746], ["O", 0.8138, 0.7355, 0.6761], ["Ge", 0.0292, 0.5452, 0.6638], ["Ge", 0.7372, 0.724, 0.8472], ["O", 0.1551, 0.978, 0.6811], ["O", 0.1255, 0.7689, 0.8254], ["Ge", 0.0239, 0.9459, 0.751], ["O", 0.6121, 0.6607, 0.8764], ["O", 0.5894, 0.852, 0.7315], ["O", 0.1016, 0.9264, 0.9127], ["O", 0.1011, 0.7248, 0.6777], ["Ge", 0.9565, 0.669, 0.8406], ["Ge", 0.0848, 0.2535, 0.8148], ["O", 0.1762, 0.3559, 0.6275], ["Ga", 0.5057, 0.9309, 0.9296], ["Ge", 0.7789, 0.1275, 0.6638], ["Ge", 0.7433, 0.5486, 0.6573], ["Ga", 0.4995, 0.8265, 0.6498], ["O", 0.1776, 0.1005, 0.7355], ["O", 0.9817, 0.7902, 0.7324], ["O", 0.3437, 0.6526, 0.628], ["O", 0.5618, 0.4313, 0.7779], ["O", 0.6763, 0.9884, 0.9044], ["O", 0.504, 0.0003, 0.9644], ["Ge", 0.6324, 0.7952, 0.9014], ["Ge", 0.7558, 0.0359, 0.8243], ["O", 0.427, 0.1515, 0.6891], ["Ge", 0.3382, 0.5202, 0.9475], ["O", 0.6487, 0.8045, 0.6253], ["O", 0.257, 0.301, 0.6727], ["O", 0.9323, 0.0842, 0.8095], ["O", 0.6619, 0.1838, 0.6764], ["Ga", 0.9904, 0.7982, 0.6941], ["O", 0.1742, 0.8267, 0.965], ["O", 0.0613, 0.9213, 0.7865], ["O", 0.6921, 0.8727, 0.9642], ["O", 0.9033, 0.006, 0.7487], ["O", 0.6328, 0.6131, 0.7278], ["O", 0.9962, 0.9948, 0.9665], ["O", 0.9116, 0.3431, 0.909], ["O", 0.4869, 0.5149, 0.9639], ["Ga", 0.5101, 0.6645, 0.7116], ["O", 0.148, 0.4897, 0.6773], ["O", 0.8014, 0.8409, 0.9177], ["O", 0.8423, 0.6765, 0.9668], ["O", 0.1775, 0.2895, 0.8494], ["O", 0.4376, 0.226, 0.8564], ["O", 0.83, 0.177, 0.6276], ["Ga", 0.4722, 0.9382, 0.7976], ["O", 0.0229, 0.3806, 0.81], ["Ge", 0.2515, 0.1842, 0.8602], ["Ga", 0.0775, 0.1885, 0.6525], ["Ga", 0.9876, 0.3228, 0.9453], ["O", 0.182, 0.8438, 0.6279], ["O", 0.7023, 0.3187, 0.8188], ["Ga", 0.2158, 0.2782, 0.7525], ["Ge", 0.1512, 0.4949, 0.7172], ["O", 0.6479, 0.3402, 0.7287], ["O", 0.6936, 0.9372, 0.6702], ["O", 0.373, 0.7737, 0.7785], ["O", 0.3655, 0.1619, 0.6297], ["O", 0.4683, 0.6385, 0.6722], ["O", 0.4702, 0.7448, 0.9189], ["Ga", 0.467, 0.19, 0.8966], ["Ga", 0.931, 0.7715, 0.9086], ["N", 0.9297, 0.5027, 0.8574], ["Ge", 0.407, 0.8139, 0.7415], ["Ge", 0.2507, 0.8979, 0.6627], ["O", 0.9491, 0.1903, 0.6788], ["N", 0.9792, 0.146, 0.9197], ["O", 0.2978, 0.4389, 0.9138], ["N", 0.9863, 0.0103, 0.6324]]}, "definitions": "The barrier for holes is the channel's valence edge less the insulator's, and that for electrons is the insulator's conduction edge less the channel's. By our own rule, the glass's valence edge passes over one filled level for every 20 anions, which in oxides usually puts it 0.2 to 0.7 eV under the highest, and with nitrogen can put it further. Its conduction edge passes over up to as many empty levels that are spread over fewer than ten atoms.", "notes_on_the_results": {"known_limit": "Against 12 measured cases on GaN and SiC, ten of this method's conduction edges were within about 0.8 eV, as often high as low. MgO's was about 3 eV too low, and that of an oxide of Al and Ti 1.5 eV too high. So a change in the barrier for electrons between insulators was no better than predicting none. "}, "run_times": ["r²SCAN and HSE06 on the channel's crystal (8 atoms): 8 s on 16 vCPUs (Intel Xeon).", "melt, quench and vibrations of the glass with PET-MAD, 6 runs (117 atoms): 1,190 to 2,198 s each on 4 vCPUs (AMD EPYC, Intel Xeon).", "r²SCAN relaxation of the glass in the DFT code, 6 runs (117 atoms): 355 to 1,028 s each on 16 vCPUs (Intel Xeon).", "levels of the glass in the DFT code, once with HSE06 and twice with dielectric-dependent PBE0, 6 runs (117 atoms): 495 to 1,225 s each on 16 vCPUs (Intel Xeon).", "melt and quench of the insulator on the channel with PET-MAD, 10 runs (291 atoms): 670 to 5,398 s each on 16 vCPUs (AMD EPYC, Intel Xeon).", "r²SCAN relaxation of the stack in the DFT code, 10 runs (387 atoms): 245 to 1,407 s each on 16 vCPUs (Intel Xeon)."]}